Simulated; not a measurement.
{"molecule": "La(NCO)3", "what": "How tris(isocyanato)lanthanum ionises, takes up an electron and breaks into ions, in the gas", "formula": "C3LaN3O3", "ligands": {"NCO": "isocyanato"}, "about": "Each species is calculated as one molecule in vacuum, in its lowest form found. Molecules are chosen to fill series, and some have never been made.", "series": ["The ions of M(NCO)3, in the gas", "The ions of LaX3, in the gas", "The ions of LaCl₃₋ₙ(NCO)ₙ, in the gas", "Ions by the loss of NCO from M(NCO)3, in the gas", "Ions by the loss of X from LaX3, in the gas"], "method": {"program": "PySCF 2.15.1, with density fitting. Our own code converges most of its orbitals, by direct minimisation, moves the atoms, and does some of its sums in a faster order.", "structures": "Relaxed in ωB97X-D3(BJ) and def2-TZVP (def2-SVP on C and H past 12 atoms), with core potentials beyond Kr, and with diffuse s and p functions for an anion. Differences of its forces gave the harmonic vibrations. Hirshfeld's charges and spins rest on spherical, spin-restricted Hartree–Fock atoms in their ground configurations, with fractional fillings.", "search": "A neutral's shapes, conformers and spins were searched with the learned potential OrbMol-v2, and then with DFT. Each ion was relaxed in its likely spins, first in def2-SVP, from the neutral's structure, from forms that the potential proposed and, with up to 8 atoms, from stretched and bent ones. It's the lowest form that any start reached, even if its bonds changed. Other isomers weren't searched for, and may lie lower.", "energies": "Differences of single points on those structures, with all electrons and scalar relativity (X2C), in x2c-TZVPPall with diffuse s, p and d functions (on H, x2c-TZVPall with a diffuse s). Each electronic state is the lowest found in ωB97X-D3(BJ), and the other methods start from it. Open shells are unrestricted, and so is a singlet where that was found to lower it. The main method is ωB97M-V, whose VV10 term is added after convergence, and B2GP-PLYP is a double hybrid. Each species has the spin that is lowest in ωB97M-V, unless all three other functionals put another lower. PBE0, and r²SCAN more so, tend to spread a hole or an extra electron too widely, which makes such ions too stable. An anion counts only if it holds its electron, in ωB97M-V and at its own structure, since the energy of one that doesn't depends on the basis.", "CCSD(T)": "On BHandHLYP's determinant of the same state, in x2c-QZVPPall with diffuse s to f functions (on H, x2c-TZVPPall with diffuse s and p). The empty orbitals are cut to the natural ones with fillings over about 10⁻⁴, and MP2 adds the rest. The valence is correlated, with the outer core of groups 1 to 12 and the filled d shell of groups 13 and 14. It isn't extrapolated to a complete basis.", "shared_terms": "Every method's value includes the same spin–orbit shift, from two-component X2C with Boettger's screening, in a split-valence basis, with 30% exact and 70% non-collinear Slater exchange, whose spin part is scaled where a transition metal's spin would otherwise change. In tests that scaling itself lowered a state by up to 0.14 eV (2% of an ionisation energy), and which states had it isn't recorded. The shift can also miss much of a degenerate level's lowering, which matters most in small radicals of heavy metals. Adiabatic values and thresholds are for 0 K, with the same unscaled zero-point energies. Vertical ones have none. An affinity is positive where the anion lies below the neutral.", "neutrals_whose_search_was_refined_in_PBE0-D3(BJ)_in_dft": ["La(NCO)3", "La(NCO)2", "NCO"]}, "checks_against_measurements": ["On 24 measured vertical ionisation energies of transition metals' compounds (d⁰ and d¹⁰ halides and oxides, metallocenes and two carbonyls), ωB97M-V is off by a mean of 0.22 eV (2.3%), which passes the limit of 5% that was set beforehand, as do its trends. It had no case like this one, so this counts as unchecked.", "On 23 measured adiabatic ionisation energies of transition metals' compounds (small oxides, carbonyls, Cp compounds and three monofluorides), ωB97M-V is off by a mean of 0.22 eV (2.9%), which passes the limit of 5% that was set beforehand, as do its trends. It had no case like this one, so this counts as unchecked.", "On 36 measured adiabatic electron affinities of transition metals' compounds (mostly oxides and carbonyls, with only two halides), ωB97M-V is off by a mean of 0.20 eV (9.8%), which passes the limit of 12% that was set beforehand, as do its trends. It had no case like this one, so this counts as unchecked.", "On 14 measured vertical detachment energies (two thirds of them of metal halides' closed-shell anions), ωB97M-V is off by a mean of 0.13 eV (2.7%), but that is too few to judge. It gave no value for 1 more. Its mean signed error is -2.0%, and its largest is 0.22 eV. Its differences between related molecules are 17% off, and 5 of the 5 that are clearly not zero have the right sign. The other methods' mean errors are PBE0-D3(BJ) 11.1% on 14, r²SCAN-D4 15.0% on 14, B2GP-PLYP-D3(BJ) 5.4% on 14, CCSD(T) 1.2% on 14.", "On 16 measured thresholds of dissociative ionisation (of halomethanes, three hydrides and three carbonyls), ωB97M-V is off by a mean of 0.25 eV (2.1%), which passes the limit of 3% that was set beforehand, as do its trends. It had no case like this one, so this counts as unchecked.", "Vertical affinities and the other thresholds have no check of their own."], "check_of_the_search": "120 of these molecules, of up to 25 atoms, were drawn at random and calculated again from other starts, with twice the search. Of 63 main-group ones, 59 kept their ionisation energies and adiabatic affinity within 0.05 eV (about 0.5% of an ionisation energy), and in 1 a value changed by over 0.2 eV or only one search found the ion. Of 57 with a transition metal, 54 kept their ionisation energies and adiabatic affinity within 0.05 eV (about 0.5% of an ionisation energy), and in none a value changed by over 0.2 eV or only one search found the ion.", "check_in_a_second_code": "Psi4 1.11 repeated ωB97M-V's single points for 56 small molecules drawn at random, from its own first guess and with no search for the electronic state. Of 99 adiabatic ionisation energies and affinities, 88 agree within 0.02 eV (about 0.2% of an ionisation energy, or 1% of an affinity), and 9 differ by over 0.1 eV. In 8 of those Psi4's total energies are the higher, as they would be if it stopped in a higher state. The median difference is 0.3 meV. ", "ionisation": {"vertical_ionisation_energy": {"eV": {"ωB97M-V": 10.61, "PBE0-D3(BJ)": 9.92, "r²SCAN-D4": 9.45, "B2GP-PLYP-D3(BJ)": 10.72, "CCSD(T)": 10.63}, "agreement": "They agree on its sign, and span 1.27 eV (12% of ωB97M-V's).", "of_which_eV": {"spin–orbit": 0.0}}, "adiabatic_ionisation_energy": {"eV": {"ωB97M-V": 9.7, "PBE0-D3(BJ)": 9.49, "r²SCAN-D4": 9.27, "B2GP-PLYP-D3(BJ)": 9.71, "CCSD(T)": 9.77}, "agreement": "They agree on its sign, and span 0.50 eV (5% of ωB97M-V's).", "of_which_eV": {"zero-point": -0.01, "spin–orbit": 0.0}}, "the_ion's_relaxation_from_the_neutral's_structure_in_ωB97M-V_eV": -0.89, "the_orbital_that_is_emptied_in_ωB97M-V": {"percent_on": {"N 2p": 60, "O 2p": 35}, "rms_radius_Å": 2.0, "without_that_electron_it_is_a": "doublet"}}, "attachment": {"vertical_electron_affinity": {"eV": {"ωB97M-V": 1.37, "PBE0-D3(BJ)": 1.53, "r²SCAN-D4": 1.52, "B2GP-PLYP-D3(BJ)": 1.52, "CCSD(T)": 1.56}, "agreement": "They agree on its sign, and span 0.19 eV (14% of ωB97M-V's).", "of_which_eV": {"spin–orbit": 0.0}}, "adiabatic_electron_affinity": {"eV": {"ωB97M-V": 1.51, "PBE0-D3(BJ)": 1.61, "r²SCAN-D4": 1.61, "B2GP-PLYP-D3(BJ)": 1.64, "CCSD(T)": 1.69}, "agreement": "They agree on its sign, and span 0.18 eV (12% of ωB97M-V's).", "of_which_eV": {"zero-point": 0.02, "spin–orbit": 0.0}}, "anion's_vertical_detachment_energy": {"eV": {"ωB97M-V": 1.74, "PBE0-D3(BJ)": 1.88, "r²SCAN-D4": 1.84, "B2GP-PLYP-D3(BJ)": 1.86, "CCSD(T)": 1.91}, "agreement": "They agree on its sign, and span 0.17 eV (10% of ωB97M-V's).", "of_which_eV": {"spin–orbit": 0.0}}, "the_ion's_relaxation_from_the_neutral's_structure_in_ωB97M-V_eV": -0.12, "the_extra_electron's_orbital_in_the_relaxed_anion_in_ωB97M-V": {"percent_on": {"La 6s": 45, "La 5d": 43, "beyond the free atoms' filled and partly filled shells": 12}, "rms_radius_Å": 2.3, "without_that_electron_it_is_a": "singlet"}}, "breaking": {"a_threshold_is": "The least energy that an electron has to bring, for two parts at rest in their lowest forms. An ion can appear later than that, since no barrier or rate of breaking is calculated, and attachment happens only at the molecule's resonances, which aren't calculated either. A negative threshold means that the step gives out energy. To break a bond into neutrals or an ion pair, an electron usually has to excite the molecule first, which can take several eV more than the energy given. Only the breaks that are listed were calculated, and another, such as one within a ligand or the loss of H2 or HX, may need less.", "breaks": [{"parts": [{"species": "La(NCO)2", "name": "bis(isocyanato)lanthanum", "spins": {"La(NCO)2": "doublet", "La(NCO)2⁺": "singlet", "La(NCO)2⁻": "singlet"}, "in_ωB97M-V_eV": {"adiabatic ionisation energy": 5.66, "adiabatic electron affinity": 1.38}}, {"species": "NCO", "name": "the neutral radical of the isocyanato ligand", "spins": {"NCO": "doublet", "NCO⁺": "triplet", "NCO⁻": "singlet"}, "in_ωB97M-V_eV": {"adiabatic ionisation energy": 11.67, "adiabatic electron affinity": 3.48}}], "thresholds": [{"bond dissociation energy at 0 K": "La(NCO)3 → La(NCO)2 + NCO", "eV": {"ωB97M-V": 5.28, "PBE0-D3(BJ)": 5.14, "r²SCAN-D4": 5.06, "B2GP-PLYP-D3(BJ)": 5.32, "CCSD(T)": 5.25}, "agreement": "They agree on its sign, and span 0.26 eV (5% of ωB97M-V's).", "of_which_eV": {"zero-point": -0.07, "spin–orbit": 0.0}}, {"dissociative ionisation": "e⁻ + La(NCO)3 → La(NCO)2⁺ + NCO + 2 e⁻", "eV": {"ωB97M-V": 10.94, "PBE0-D3(BJ)": 10.87, "r²SCAN-D4": 10.76, "B2GP-PLYP-D3(BJ)": 11.08, "CCSD(T)": 11.0}, "agreement": "They agree on its sign, and span 0.32 eV (3% of ωB97M-V's).", "of_which_eV": {"zero-point": -0.06, "spin–orbit": 0.0}, "dissociation_energy_of_La(NCO)3⁺_into_these_in_ωB97M-V_eV": 1.23}, {"dissociative ionisation": "e⁻ + La(NCO)3 → La(NCO)2 + NCO⁺ + 2 e⁻", "eV": {"ωB97M-V": 16.95, "PBE0-D3(BJ)": 16.87, "r²SCAN-D4": 16.79, "B2GP-PLYP-D3(BJ)": 17.03, "CCSD(T)": 16.93}, "agreement": "They agree on its sign, and span 0.24 eV (1% of ωB97M-V's).", "of_which_eV": {"zero-point": -0.1, "spin–orbit": 0.0}, "dissociation_energy_of_La(NCO)3⁺_into_these_in_ωB97M-V_eV": 7.24}, {"dissociative attachment": "e⁻ + La(NCO)3 → La(NCO)2⁻ + NCO", "eV": {"ωB97M-V": 3.9, "PBE0-D3(BJ)": 3.92, "r²SCAN-D4": 3.77, "B2GP-PLYP-D3(BJ)": 3.93, "CCSD(T)": 3.66}, "agreement": "They agree on its sign, and span 0.27 eV (7% of ωB97M-V's).", "of_which_eV": {"zero-point": -0.09, "spin–orbit": 0.0}, "dissociation_energy_of_La(NCO)3⁻_into_these_in_ωB97M-V_eV": 5.41}, {"dissociative attachment": "e⁻ + La(NCO)3 → La(NCO)2 + NCO⁻", "eV": {"ωB97M-V": 1.8, "PBE0-D3(BJ)": 1.73, "r²SCAN-D4": 1.71, "B2GP-PLYP-D3(BJ)": 1.72, "CCSD(T)": 1.67}, "agreement": "They agree on its sign, and span 0.13 eV (7% of ωB97M-V's).", "of_which_eV": {"zero-point": -0.05, "spin–orbit": 0.0}, "dissociation_energy_of_La(NCO)3⁻_into_these_in_ωB97M-V_eV": 3.31}, {"ion pair": "e⁻ + La(NCO)3 → La(NCO)2⁺ + NCO⁻ + e⁻", "eV": {"ωB97M-V": 7.45, "PBE0-D3(BJ)": 7.46, "r²SCAN-D4": 7.41, "B2GP-PLYP-D3(BJ)": 7.49, "CCSD(T)": 7.41}, "agreement": "They agree on its sign, and span 0.08 eV (1% of ωB97M-V's).", "of_which_eV": {"zero-point": -0.04, "spin–orbit": 0.0}}]}], "notes": ["In ωB97M-V the lowest dissociative ionisation here is e⁻ + La(NCO)3 → La(NCO)2⁺ + NCO + 2 e⁻, at 10.94 eV. It's the lowest in the other methods too.", "In ωB97M-V the lowest dissociative attachment here is e⁻ + La(NCO)3 → La(NCO)2 + NCO⁻, at 1.80 eV. It's the lowest in the other methods too."]}, "structures": [{"species": "La(NCO)3", "spin": "singlet", "in_ωB97X-D3(BJ)": {"parts": [{"part": "La", "count": 1, "Hirshfeld_charge_e": 1.27}, {"part": "NCO", "count": 3, "distances_Å": {"La–N": 2.31}, "Hirshfeld_charge_e": -0.42}], "angles_degrees": {"N–La–N": [117, 118]}, "zero_point_energy_eV": 1.043, "atoms_Å": "La 0.000 0.000 0.000; O -1.530 0.889 -4.333; C -1.191 0.671 -3.234; N -0.846 0.448 -2.102; O 3.582 2.669 1.398; C 2.663 2.017 1.080; N 1.715 1.349 0.756; O 0.114 -4.481 1.353; C 0.054 -3.355 1.036; N -0.012 -2.197 0.713"}}, {"species": "La(NCO)3⁺", "spin": "doublet", "⟨S²⟩_in_ωB97M-V": 0.76, "starts_relaxed": {"by the learned potential": 28, "by DFT": 2}, "in_ωB97X-D3(BJ)": {"parts": [{"part": "La", "count": 1, "Hirshfeld_charge_e": 1.41, "Hirshfeld_spin": -0.01}, {"part": "NCO", "count": 2, "distances_Å": {"La–N": 2.357}, "Hirshfeld_charge_e": -0.06, "Hirshfeld_spin": 0.5}, {"part": "NCO", "count": 1, "distances_Å": {"La–N": 2.208}, "Hirshfeld_charge_e": -0.29, "Hirshfeld_spin": 0.0}], "angles_degrees": {"N–La–N": [62, 110]}, "zero_point_energy_eV": 1.032, "atoms_Å": "La 0.000 0.000 0.000; O 1.370 1.555 -4.178; C 0.842 1.178 -3.221; N 0.292 0.793 -2.201; O 3.650 2.433 -1.594; C 2.790 1.914 -1.022; N 1.870 1.371 -0.429; O 1.536 -4.298 -0.035; C 1.089 -3.234 0.042; N 0.614 -2.117 0.126"}}, {"species": "La(NCO)3⁻", "spin": "doublet", "⟨S²⟩_in_ωB97M-V": 0.75, "starts_relaxed": {"by the learned potential": 28, "by DFT": 2}, "in_ωB97X-D3(BJ)": {"parts": [{"part": "La", "count": 1, "Hirshfeld_charge_e": 0.61, "Hirshfeld_spin": 0.93}, {"part": "NCO", "count": 3, "distances_Å": {"La–N": 2.39}, "Hirshfeld_charge_e": -0.54, "Hirshfeld_spin": 0.02}], "angles_degrees": {"N–La–N": [114]}, "zero_point_energy_eV": 1.022, "atoms_Å": "La 0.000 0.000 0.000; O -1.334 0.850 -4.500; C -1.010 0.619 -3.381; N -0.683 0.385 -2.257; O 3.801 2.579 1.284; C 2.851 1.935 0.978; N 1.897 1.287 0.671; O 0.238 -4.599 1.243; C 0.184 -3.456 0.926; N 0.132 -2.308 0.605"}}], "run_times": ["ωB97X-D3(BJ) relaxations of a neutral species, with its vibrations, and its single points in four functionals and with spin–orbit coupling, and its ions at that structure, its Hartree–Fock orbitals and its dipole in small fields, in PySCF, 2 runs (7 to 10 atoms): 1,036 to 1,347 s each on 8 vCPUs (AMD EPYC).", "CCSD(T) in a quadruple-zeta basis, in PySCF, 6 runs (10 atoms): 1,315 to 17,189 s each on 32 vCPUs (AMD EPYC, Intel Xeon).", "search over the ions' shapes, conformers and spins, with the learned potential OrbMol-v2, 3 runs (3 to 10 atoms): 12 to 41 s each on 4 vCPUs (AMD EPYC).", "ωB97X-D3(BJ) relaxations of a cation, with its vibrations, and its single points in four functionals and with spin–orbit coupling, in PySCF, 2 runs (7 to 10 atoms): 496 to 2,023 s each on 8 vCPUs (AMD EPYC).", "ωB97X-D3(BJ) relaxations of an anion, with its vibrations, and its single points in four functionals and with spin–orbit coupling, in PySCF, 2 runs (7 to 10 atoms): 1,398 to 1,825 s each on 8 vCPUs (AMD EPYC).", "CCSD(T) in a quadruple-zeta basis, in PySCF, 6 runs (7 atoms): 272 to 2,949 s each on 16 vCPUs (AMD EPYC).", "ωB97X-D3(BJ) relaxations of a neutral species, with its vibrations, and its single points in four functionals and with spin–orbit coupling, and its ions at that structure, its Hartree–Fock orbitals and its dipole in small fields, in PySCF (3 atoms): 92 s on 4 vCPUs (AMD EPYC).", "CCSD(T) in a quadruple-zeta basis, in PySCF, 3 runs (3 atoms): 34 to 46 s each on 4 vCPUs (AMD EPYC).", "ωB97X-D3(BJ) relaxations of a cation, with its vibrations, and its single points in four functionals and with spin–orbit coupling, in PySCF (3 atoms): 102 s on 4 vCPUs (AMD EPYC).", "ωB97X-D3(BJ) relaxations of an anion, with its vibrations, and its single points in four functionals and with spin–orbit coupling, in PySCF (3 atoms): 67 s on 4 vCPUs (AMD EPYC)."]}